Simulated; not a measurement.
{"formula": "Nb3Se4", "space_group": "C2/m", "property": "band gap", "method": {"name": "HSE06, without phonons or spin–orbit coupling", "program": "dft", "known_error": "In our tests HSE06 left no gap in two magnets that are measured to have one of about 1 eV or more."}, "notes": ["The calculation keeps the crystal's symmetry, so it could miss a gap that needs orbitals or charges to order, or atoms to pair.", "Spin–orbit coupling, which is left out, can open a gap in a partly filled 4d or 5d shell.", "The remaining notes are on the crystal's structure and ground state.", "r²SCAN can give a metal moments that are too large, or that the real one lacks, and can choose the wrong order."], "structure": {"cell": {"a": 14.166, "b": 3.495, "c": 6.372, "beta": 114.68}, "sites": [["Nb", "2a", 0, 0, 0], ["Nb", "4i", 0.2562, 0, 0.3245], ["Se", "4i", 0.105, 0, 0.4509], ["Se", "4i", 0.36, 0, 0.0213]], "relaxed_in": "r²SCAN", "starting_structure": "a guess, made by putting other elements into another crystal's structure, and relaxing or resizing it with learned potentials"}, "values": {"band_gap_eV": 0.0}, "measured": ["Measured on Nb3Se4 (P63/m): band gap 0 eV (a metal, no gap).", "Measured on Nb3Se4 (Nb3Te4 type, P63/m): band gap 0 eV (a metal, no gap)."], "ground_state": {"method": "r²SCAN", "program": "dft", "energy_above_hull_meV_per_atom": 56, "band_gap_eV": 0.0, "magnetic_order": "antiferromagnetic"}, "notes_on_the_results": {"notes": ["The valence and conduction bands overlap, by at least 0.06 eV.", "The remaining notes are on the crystal's structure and ground state.", "The crystal lies 56 meV per atom above another structure of this formula, a measured one (COD 1528080) in space group P6_3/m."]}, "run_times": {"this_property": ["HSE06 single point with band energies, 2 runs (14 atoms, 4×4×4 k-mesh, bands at 8 k-points, spin-polarised): 65 to 69 s each on 32 vCPUs (AMD EPYC).", "PBEsol+U single point, 2 runs (14 atoms, 8 k-points, spin-polarised): 8 to 10 s each on 4 vCPUs (AMD EPYC).", "PBEsol+U search for the lowest filling of the orbitals (14 atoms, 8 k-points, spin-polarised, light settings): 4.2 min on 4 vCPUs (AMD EPYC).", "Together these used 90 vCPU-minutes."]}}